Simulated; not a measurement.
{"formula": "NaVCl2F4", "space_group": "C2/m", "property": "relaxed structure and formation energy", "method": {"name": "r²SCAN", "program": "dft", "known_error": "On oxides and halides in our tests, it missed measured formation enthalpies by 0.07 eV per atom and volumes by 1% on average. Its competing phases and elements may have used any of our builds. Put on one zero, their energies agreed within 0.13 meV per atom in nine of ten, but about one magnetic run in fifty ended in another state."}, "notes": ["A learned potential took the relaxation's first steps, and DFT finished it. No distortion of lower symmetry was looked for, except any that an order of spins or orbitals brings, so the crystal may be unstable against one.", "The hull is built from a list of measured and predicted phases of these elements, in the same method. Most of those were relaxed by a learned potential and then loosely by DFT, which in a few left the potential's cell as it was.", "In our tests the cohesive energies of 22 transition metals missed by 0.4 eV per atom on average, and a compound carries its elements' errors in proportion.", "The formation energy is relative to bcc Na, bcc V, Cl₂ molecules and F₂ molecules.", "Our list of phases has no other structure of this formula, so none was compared.", "The gap of a halide in r²SCAN is typically 25 to 35% too narrow, by our tests."], "structure": {"cell": {"a": 11.621, "b": 5.693, "c": 5.69, "beta": 118.11}, "sites": [["Na", "2a", 0, 0, 0], ["V", "2d", 0, 0.5, 0.5], ["Cl", "4i", 0.2809, 0, 0.3002], ["F", "8j", 0.0033, 0.2782, 0.725]], "relaxed_in": "r²SCAN", "before_relaxation": {"source": "a calculated one, made by putting other elements into a structure from the Materials Project or the Crystallography Open Database and relaxing it with the learned potential PET-OMat", "space_group": "C2/m", "cell": {"a": 11.673, "b": 6.027, "c": 5.619, "beta": 116.87}, "sites": [["Na", "2a", 0, 0, 0], ["V", "2d", 0, 0.5, 0.5], ["Cl", "4i", 0.2849, 0, 0.3649], ["F", "8j", 0.0196, 0.2846, 0.7439]]}}, "values": {"formation_energy_eV_per_atom": -2.472, "energy_above_hull_meV_per_atom": 31, "cohesive_energy_eV_per_atom": 3.95, "band_gap_eV": 1.73, "gap_is_direct": true, "least_direct_gap_eV": 1.73, "density_g_per_cm3": 2.21, "volume_Å3_per_atom": 20.75, "magnetic_order": "none", "dimensions_of_bonding": 3, "is_polar": false, "nearest_neighbours_Å": {"V–F": 1.79, "Na–F": 2.24, "V–Cl": 2.25}, "neighbours": {"Na": "4 F at 2.24 Å and 2 Cl at 2.88 Å [NaF₄Cl₂ octahedron]", "V": "4 F at 1.79 Å and 2 Cl at 2.25 Å [VF₄Cl₂ octahedron]", "Cl": "1 V at 2.25 Å and 1 Na at 2.88 Å", "F": "1 V at 1.79 Å and 1 Na at 2.24 Å"}, "lowest_mixture_of_other_formulas": [{"formula": "NaVF5", "space_group": "C2/c", "share_of_atoms": 0.438, "formation_energy_eV_per_atom": -3.153, "structure_is_from": "Alexandria"}, {"formula": "Na2VF6", "space_group": "P4_2/mnm", "share_of_atoms": 0.281, "formation_energy_eV_per_atom": -3.162, "structure_is_by_analogy": true}, {"formula": "V2Cl9", "space_group": "P6_3/mcm", "share_of_atoms": 0.172, "formation_energy_eV_per_atom": -1.296, "structure_is_from": "our own calculations"}, {"formula": "Cl2", "space_group": "Cmce", "share_of_atoms": 0.109, "formation_energy_eV_per_atom": -0.108, "structure_is_from": "the Materials Project"}], "energy_above_that_mixture_meV_per_atom": 31}, "notes_on_the_results": {"notes": ["Through its 2 Cl and 4 F, Na shares corners with 6 V. Through its 2 Cl and 4 F, V shares corners with 6 Na.", "No moments survive from a start with parallel spins.", "The band gap is direct, at the zone-boundary point k = (0.5, 0.5, −0.5). Here k is in the reciprocal axes of the conventional cell."]}, "run_times": {"relaxation_and_ground_state": ["r²SCAN single point (8 atoms, 60 k-points, spin-polarised): 15 s on 4 vCPUs (Intel Xeon).", "r²SCAN relaxation, 2 runs (8 atoms, 60 k-points): 9 s (2 steps) and 21 s (8 steps) on 4 vCPUs (Intel Xeon).", "r²SCAN relaxation (8 atoms, 245 k-points, 2 steps): 12 s on 16 vCPUs (Intel Xeon).", "r²SCAN single point with band energies, 2 runs (8 atoms, 60 k-points): 14 s (bands at 40 k-points) and 19 s (bands at 117 k-points) on 4 vCPUs (Intel Xeon).", "Together these used 8.4 vCPU-minutes."]}}